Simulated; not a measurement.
{"material": "amorphous Sn₀.₅Ti₀.₅O₁.₄₅N₀.₃₆ on GaN", "family": "amorphous insulators on GaN and silicon carbide", "design": {"channel": "GaN", "host": "Ti", "guest": "Sn", "share": 0.5, "nitrogen": 0.2}, "what": "one cell of amorphous Sn₀.₅Ti₀.₅O₁.₄₅N₀.₃₆", "formula": "Sn19Ti19N14O55", "method": "Quenched from the melt with the learned potential PET-MAD, which also gave the vibrations, and relaxed with its cell in r²SCAN (our DFT code). The gap with vibrations is from one snapshot, so its difference from the gap at rest is noisy. A gap is at Γ. It passes over one filled level for every 20 anions, and up to as many empty ones that are spread over fewer than ten atoms. The optical permittivity is from r²SCAN in VASP.", "check_against_measurements": {"summary": "Barriers for holes were compared with 18 photoemission values from three groups, mostly of simple oxides on GaN. A change of insulator within one group's values was 0.63 eV off, against 1.03 eV for predicting no change, but among the metal oxides alone it was hardly better than predicting no change. Barriers for electrons failed the same check (1.6 eV off, no better than no change), and oxynitrides, the interface's own dipole and the other properties are unchecked.", "properties": {"barrier for holes": {"bar": "missed, with an error in a change of 0.63 eV, where 0.5 was allowed and predicting no change gives 1.03", "least_change_taken_as_resolved": "0.65 eV"}}, "failed": {"barrier for electrons": "an error in a change of 1.63 eV, against a bar of 0.50 and 1.60 for predicting no change"}}, "known_limit": "Against 12 measured cases on GaN and SiC, ten of this method's conduction edges were within about 0.8 eV, as often high as low. MgO's was about 3 eV too low, and that of an oxide of Al and Ti 1.5 eV too high. So a change in the barrier for electrons between insulators was no better than predicting none.", "caveats": ["By our own rule, a cell is partly crystallised if its cations' strongest Bragg peak is over half a perfect crystal's. Glassy ones have 0.15 to 0.4 of it, and some lie between.", "The hybrid's gaps of these glasses can miss those of real films by about 2 eV either way. Silica's is 9.9 eV against a measured 8.9 (Afanas'ev and Stesmans, 2000), and MgO's barriers on GaN are 2.3 eV for holes and 0.1 for electrons, against a measured 1.2 and 2.8 (Supardan and colleagues, 2019)."], "quench_ps": 14.7, "partly_crystallised": false, "density_g_cm3": 5.019, "optical_permittivity_zz": 5.103, "gap_ev": {"r2scan": 2.191, "hse06": 3.065, "dielectric_dependent_pbe0": 3.369, "dielectric_dependent_pbe0_with_vibrations": 3.073}, "cations": {"Sn": {"anions_around": 5.316, "median_bond_angstrom": 2.059}, "Ti": {"anions_around": 5.526, "median_bond_angstrom": 1.968}}, "largest_force_left_ev_angstrom": 0.057, "structure_from_learned_potential": {"lattice_angstrom": [[11.221, 0.0, 0.0], [0.0, 11.221, 0.0], [0.0, 0.0, 11.221]], "sites_fractional": [["O", 0.9559, 0.9097, 0.0562], ["O", 0.5611, 0.4835, 0.3069], ["O", 0.56, 0.7124, 0.2527], ["O", 0.7067, 0.8326, 0.4515], ["N", 0.2675, 0.0726, 0.379], ["O", 0.0161, 0.6715, 0.0497], ["Ti", 0.3196, 0.2224, 0.3216], ["Ti", 0.0289, 0.8017, 0.584], ["Ti", 0.536, 0.598, 0.7001], ["O", 0.8608, 0.8206, 0.6209], ["Sn", 0.5836, 0.9195, 0.5561], ["O", 0.3928, 0.724, 0.0861], ["N", 0.0503, 0.5028, 0.7996], ["Ti", 0.354, 0.7422, 0.9345], ["Ti", 0.6095, 0.487, 0.4649], ["O", 0.8763, 0.3809, 0.5374], ["Sn", 0.134, 0.9253, 0.8193], ["O", 0.5811, 0.6663, 0.8725], ["O", 0.4086, 0.8436, 0.5032], ["O", 0.9019, 0.371, 0.0294], ["Sn", 0.9938, 0.5174, 0.9718], ["Sn", 0.7733, 0.2294, 0.5271], ["Sn", 0.4143, 0.6154, 0.226], ["O", 0.3931, 0.274, 0.4965], ["N", 0.6174, 0.757, 0.6568], ["N", 0.4881, 0.5648, 0.5356], ["Sn", 0.3026, 0.4318, 0.0071], ["O", 0.8886, 0.3182, 0.7744], ["O", 0.6985, 0.3313, 0.9145], ["N", 0.6974, 0.9753, 0.2441], ["Sn", 0.199, 0.5936, 0.7567], ["O", 0.2576, 0.5, 0.6092], ["O", 0.4185, 0.2345, 0.7398], ["O", 0.7937, 0.2214, 0.345], ["Ti", 0.5147, 0.2044, 0.5958], ["N", 0.5861, 0.117, 0.9232], ["Sn", 0.253, 0.1744, 0.7912], ["N", 0.1074, 0.0974, 0.8844], ["O", 0.1282, 0.4522, 0.0834], ["Sn", 0.2948, 0.9836, 0.5357], ["N", 0.2025, 0.8201, 0.9494], ["O", 0.4789, 0.343, 0.9987], ["O", 0.9513, 0.9978, 0.3251], ["Ti", 0.8489, 0.9867, 0.7142], ["Ti", 0.7566, 0.7054, 0.5665], ["Sn", 0.6596, 0.5109, 0.9209], ["Sn", 0.6425, 0.8334, 0.8302], ["O", 0.16, 0.9897, 0.1384], ["O", 0.2295, 0.296, 0.925], ["O", 0.5439, 0.4605, 0.79], ["Ti", 0.0826, 0.816, 0.0755], ["O", 0.7408, 0.5976, 0.4169], ["Sn", 0.8105, 0.9886, 0.9993], ["Ti", 0.1279, 0.3808, 0.2361], ["O", 0.9207, 0.6074, 0.576], ["O", 0.9954, 0.2961, 0.2491], ["O", 0.1179, 0.7571, 0.7241], ["O", 0.0144, 0.9462, 0.6889], ["N", 0.6519, 0.8957, 0.0075], ["O", 0.8263, 0.5531, 0.8715], ["O", 0.2575, 0.0033, 0.7082], ["O", 0.481, 0.2248, 0.2622], ["Ti", 0.2563, 0.3499, 0.5463], ["Sn", 0.1237, 0.9768, 0.3121], ["O", 0.4558, 0.0466, 0.5949], ["O", 0.9647, 0.7576, 0.4138], ["O", 0.6295, 0.5163, 0.0955], ["O", 0.4747, 0.9668, 0.1439], ["Ti", 0.4822, 0.0047, 0.9813], ["O", 0.8594, 0.0997, 0.5986], ["Sn", 0.3412, 0.6724, 0.5274], ["Ti", 0.5309, 0.3706, 0.156], ["O", 0.1843, 0.2506, 0.6431], ["O", 0.8438, 0.0943, 0.8521], ["Ti", 0.1124, 0.6811, 0.3603], ["O", 0.641, 0.2269, 0.6935], ["N", 0.301, 0.5792, 0.9064], ["O", 0.2961, 0.6555, 0.3521], ["O", 0.7048, 0.5465, 0.6382], ["Ti", 0.8431, 0.2538, 0.91], ["O", 0.6748, 0.9748, 0.702], ["N", 0.0634, 0.5292, 0.3268], ["Sn", 0.6401, 0.1389, 0.2913], ["O", 0.1569, 0.6869, 0.5225], ["Ti", 0.8452, 0.2969, 0.1832], ["O", 0.1265, 0.7993, 0.2425], ["O", 0.6208, 0.3273, 0.4981], ["O", 0.8453, 0.1584, 0.0736], ["O", 0.4585, 0.8727, 0.8735], ["O", 0.8214, 0.8711, 0.8473], ["Ti", 0.7027, 0.6041, 0.2346], ["Sn", 0.1913, 0.1349, 0.0428], ["Ti", 0.5995, 0.8638, 0.1649], ["Sn", 0.8905, 0.4834, 0.7059], ["O", 0.3425, 0.0895, 0.9511], ["Sn", 0.8341, 0.8679, 0.3199], ["N", 0.2277, 0.2398, 0.1851], ["O", 0.2087, 0.3445, 0.389], ["O", 0.6707, 0.2792, 0.1681], ["O", 0.3671, 0.6821, 0.7086], ["O", 0.8175, 0.4606, 0.2529], ["O", 0.1347, 0.9073, 0.4894], ["Sn", 0.9054, 0.5071, 0.4091], ["O", 0.6272, 0.1006, 0.4752], ["Ti", 0.5558, 0.2526, 0.8534], ["N", 0.785, 0.7352, 0.2044], ["N", 0.3677, 0.4495, 0.177]]}, "structure_after_r2scan": {"lattice_angstrom": [[11.208, 0.129, 0.107], [0.129, 11.143, -0.063], [0.107, -0.063, 11.238]], "sites_fractional": [["O", 0.9615, 0.9118, 0.0405], ["O", 0.5578, 0.4885, 0.3031], ["O", 0.5633, 0.7173, 0.2471], ["O", 0.7062, 0.8321, 0.4556], ["N", 0.2663, 0.0709, 0.3777], ["O", 0.0222, 0.6712, 0.0472], ["Ti", 0.3187, 0.2195, 0.3181], ["Ti", 0.0305, 0.8035, 0.5869], ["Ti", 0.5381, 0.597, 0.7012], ["O", 0.8608, 0.8186, 0.6229], ["Sn", 0.5785, 0.9186, 0.5601], ["O", 0.3913, 0.7271, 0.0871], ["N", 0.0517, 0.5037, 0.7987], ["Ti", 0.3556, 0.7411, 0.9353], ["Ti", 0.6086, 0.4868, 0.4571], ["O", 0.8764, 0.3766, 0.5366], ["Sn", 0.1294, 0.9288, 0.823], ["O", 0.5792, 0.6651, 0.8738], ["O", 0.4058, 0.8437, 0.5062], ["O", 0.9043, 0.368, 0.0295], ["Sn", 0.9949, 0.5153, 0.9717], ["Sn", 0.7722, 0.2282, 0.5283], ["Sn", 0.4183, 0.6188, 0.2258], ["O", 0.3939, 0.2762, 0.4953], ["N", 0.6145, 0.7578, 0.6595], ["N", 0.4906, 0.5661, 0.537], ["Sn", 0.3036, 0.4319, 0.0092], ["O", 0.8947, 0.3161, 0.7702], ["O", 0.7032, 0.3274, 0.9126], ["N", 0.6959, 0.976, 0.2472], ["Sn", 0.2008, 0.5945, 0.7609], ["O", 0.2568, 0.4986, 0.6097], ["O", 0.4201, 0.2354, 0.7405], ["O", 0.7944, 0.219, 0.3462], ["Ti", 0.513, 0.2071, 0.5933], ["N", 0.5824, 0.1154, 0.9189], ["Sn", 0.2536, 0.175, 0.7934], ["N", 0.1021, 0.1047, 0.8857], ["O", 0.1267, 0.45, 0.0847], ["Sn", 0.2904, 0.9877, 0.5367], ["N", 0.2057, 0.8254, 0.9494], ["O", 0.4805, 0.3428, 0.9981], ["O", 0.9496, 0.9972, 0.3222], ["Ti", 0.8434, 0.9843, 0.7105], ["Ti", 0.7573, 0.7039, 0.5685], ["Sn", 0.6602, 0.5083, 0.9187], ["Sn", 0.6406, 0.8325, 0.8321], ["O", 0.1569, 0.9901, 0.14], ["O", 0.2292, 0.301, 0.9228], ["O", 0.544, 0.4587, 0.7911], ["Ti", 0.0859, 0.8163, 0.0742], ["O", 0.7397, 0.5962, 0.419], ["Sn", 0.8085, 0.9867, 0.9957], ["Ti", 0.1257, 0.38, 0.2361], ["O", 0.9205, 0.6032, 0.574], ["O", 0.9963, 0.2921, 0.248], ["O", 0.1166, 0.7578, 0.7272], ["O", 0.0115, 0.9466, 0.6927], ["N", 0.6511, 0.8953, 0.0105], ["O", 0.8272, 0.5514, 0.8754], ["O", 0.2557, 0.002, 0.7113], ["O", 0.4817, 0.2283, 0.2625], ["Ti", 0.253, 0.3485, 0.5449], ["Sn", 0.1234, 0.9756, 0.3137], ["O", 0.4506, 0.0497, 0.5933], ["O", 0.9667, 0.7607, 0.4175], ["O", 0.6333, 0.5146, 0.0935], ["O", 0.4697, 0.9751, 0.1461], ["Ti", 0.4792, 0.0073, 0.9812], ["O", 0.8576, 0.0936, 0.5929], ["Sn", 0.3407, 0.6723, 0.5296], ["Ti", 0.5327, 0.3725, 0.1527], ["O", 0.1878, 0.2447, 0.6418], ["O", 0.8402, 0.0925, 0.8488], ["Ti", 0.1112, 0.6818, 0.3616], ["O", 0.6432, 0.2297, 0.6886], ["N", 0.3016, 0.5794, 0.9087], ["O", 0.2997, 0.6591, 0.3541], ["O", 0.7095, 0.5499, 0.6482], ["Ti", 0.8514, 0.2514, 0.9063], ["O", 0.67, 0.9755, 0.7028], ["N", 0.062, 0.5286, 0.3273], ["Sn", 0.6409, 0.1425, 0.295], ["O", 0.1562, 0.6871, 0.5232], ["Ti", 0.8471, 0.2932, 0.1811], ["O", 0.1283, 0.7974, 0.2422], ["O", 0.6196, 0.3287, 0.4954], ["O", 0.8485, 0.1545, 0.0705], ["O", 0.4588, 0.8733, 0.8751], ["O", 0.8177, 0.8689, 0.8453], ["Ti", 0.7073, 0.6047, 0.2327], ["Sn", 0.1853, 0.1352, 0.0437], ["Ti", 0.594, 0.8724, 0.1674], ["Sn", 0.8932, 0.4837, 0.7072], ["O", 0.3376, 0.0887, 0.9499], ["Sn", 0.8328, 0.8684, 0.322], ["N", 0.2331, 0.2408, 0.1813], ["O", 0.2062, 0.3395, 0.3881], ["O", 0.6727, 0.278, 0.1692], ["O", 0.3659, 0.682, 0.7099], ["O", 0.8176, 0.4561, 0.2547], ["O", 0.1325, 0.9106, 0.4915], ["Sn", 0.9049, 0.5014, 0.4095], ["O", 0.6251, 0.1009, 0.4763], ["Ti", 0.5594, 0.2533, 0.8492], ["N", 0.7975, 0.7281, 0.2109], ["N", 0.3692, 0.4543, 0.1759]]}, "run_times": ["r²SCAN and HSE06 on the channel's crystal in our DFT code (4 atoms): 11 s on 16 vCPUs (Intel Xeon).", "melt, quench and vibrations of the glass with PET-MAD, 6 runs (107 atoms): 877 to 2,845 s each on 4 vCPUs (AMD EPYC, Intel Xeon).", "r²SCAN relaxation of the glass in our DFT code, 6 runs (107 atoms): 274 to 1,668 s each on 16 vCPUs (AMD EPYC, Intel Xeon).", "levels of the glass in our DFT code, once with HSE06 and twice with dielectric-dependent PBE0, 6 runs (107 atoms): 598 to 853 s each on 16 vCPUs (Intel Xeon).", "melt and quench of the insulator on the channel with PET-MAD, 10 runs (289 atoms): 1,271 to 1,899 s each on 16 vCPUs (AMD EPYC).", "r²SCAN relaxation of the stack in our DFT code, 10 runs (379 atoms): 464 to 1,783 s each on 16 vCPUs (AMD EPYC, Intel Xeon)."]}